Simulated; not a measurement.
{"material": "Al0.75Sc0.25N with O on 6.25% of the anion sites and compensating vacancies on 2.08% of the cation sites, as a (0001) film at +2% biaxial strain", "series": ["Al0.75Sc0.25N with 3 O on anion sites and 1 cation vacancy, in a cell of 48 formula units, as a film: the strain changes"], "method": "Plane-wave PAW DFT in our DFT code, with static nuclei, in a neutral periodic cell of 48 formula units, Al35Sc12N45O3. Structures were searched with the learned potential PET-MAD, which also proposed the steps, and relaxed on r²SCAN+rVV10's forces at the k-point (¼, ¼, ¼). Values in r²SCAN, PBEsol and LDA are each relaxed again in that functional, on its own lattice, and HSE06's are single points on the r²SCAN+rVV10 structures. Energies, gaps and charges are taken on four k-points that include Γ, after a search for lower electronic states, which also tries spin in the main method, and in the others if the gap is narrow. A gap is between the last filled and the first empty level there, a defect's included. The smooth cutoff is centred at 570 eV, or 510 eV in HSE06. The film is a bulk cell with no surfaces, whose plane is held at this strain from the same composition's stress-free wurtzite phase (positive is tensile). Its height is free. The cations are in one fixed quasi-random arrangement. Coordinations are Hoppe's effective ones, with their weighted bond lengths. PET-MAD tried each compensating vacancy or guest anion on each site in turn, separately in each stress-free phase. The layered structure is the wurtzite's own cell, relaxed with each column's mean buckling held at zero, so it needn't be a minimum. Two cells' levels are lined up by the mean electrostatic potential at their N atoms. There is no vibrational, surface or interface energy.", "known_errors": ["The checks against measurements give mean differences, for r²SCAN+rVV10 unless another method is named. Our marks were set beforehand. A value's is in brackets, and changes between compositions or stresses have to be within 50% of their size, with 80% going the right way.", "The lattice constant a, against AlScN and GaScN films: 0.8% off on 13 values (mark 1%); the changes are 31% off; 9 of 9 go the right way. This met our marks.", "The ratio c/a, against AlScN, AlBN, GaScN and ZnMgO films: 0.9% off on 20 values (mark 1.5%); the changes are 33% off; 12 of 12 go the right way. This met our marks.", "The HSE06 gap, against AlScN, AlBN, AlYN and ZnMgO films: 12% off on 13 values (mark 10%); the changes are 39% off; 7 of 8 go the right way. This missed our marks.", "The dopant's share past which rock salt is lower than wurtzite, against where it first appears in films: 33% off on 4 values (mark 25%). This missed our marks. It's 49% against 35 to 40% in AlScN, 37% against 58% in ZnMgO, and 19% against 30% in AlCrN.", "Other dopants weren't checked, nor the effects of vacancies or strain.", "VASP's r²SCAN+rVV10 differs by 1% on 7 energies (of 339 meV per formula unit on average).", "In undoped crystals, on 33 energies (of 350 meV per formula unit on average), the differences from the RPA are 3% for r²SCAN+rVV10, 5% for r²SCAN, 9% for PBEsol, 6% for LDA and 4% for HSE06.", "A doped cell's stress-free phases are searched twice, the second time harder. So a lower form may remain.", "Another quasi-random arrangement of the dopants changed 36 energies between phases by 5% on average, and 27 meV per formula unit at most."], "energy_over_the_wurtzite_phase_meV_per_formula_unit": {"layered hexagonal (held flat)": {"r²SCAN+rVV10": 161.7, "r²SCAN": 171.8, "PBEsol": 125.7, "LDA": 118.9, "HSE06": 164.0, "methods_agree_on_the_sign": "yes"}}, "lowest_of_these": {"r²SCAN+rVV10": "wurtzite", "r²SCAN": "wurtzite", "PBEsol": "wurtzite", "LDA": "wurtzite", "HSE06": "wurtzite"}, "changes": {"from": "Al0.75Sc0.25N with O on 6.25% of the anion sites and compensating vacancies on 2.08% of the cation sites, as a (0001) film at 0% biaxial strain", "the layered hexagonal (held flat) phase's energy over the wurtzite phase's, in meV per formula unit": {"r²SCAN+rVV10": -121.2, "r²SCAN": -120.0, "PBEsol": -116.0, "LDA": -120.1, "HSE06": -119.8, "methods_agree_on_the_sign": "yes"}, "the wurtzite phase's gap, in eV": {"r²SCAN+rVV10": -0.16, "r²SCAN": -0.14, "PBEsol": -0.17, "LDA": -0.19, "HSE06": -0.15, "methods_agree_on_the_sign": "yes"}, "the wurtzite phase's last filled and first empty levels, in eV": {"HSE06": [0.09, -0.06]}}, "phases": {"wurtzite": {"search": "PET-MAD relaxed 17 starts, of which 17 kept this phase, and r²SCAN+rVV10 refined 1.", "r²SCAN+rVV10": {"a_A": 3.286, "c_A": 4.898, "c_over_a": 1.491, "mean_u": 0.4022, "least_and_most_buckling_of_a_column_A": [0.05, 0.6], "volume_per_cation_site_A3": 22.9, "by_element": {"Al": {"coordination": 4.0, "bond_A": 1.91, "bader_charge_e": 2.5}, "Sc": {"coordination": 4.1, "bond_A": 2.094, "bader_charge_e": 1.91}, "N": {"coordination": 3.8, "bond_A": 1.944, "bader_charge_e": -2.35}, "O": {"coordination": 2.7, "bond_A": 1.881, "bader_charge_e": -1.6}}, "mean_stress_in_the_plane_GPa": 6.3}, "r²SCAN": {"a_A": 3.289, "c_A": 4.913}, "PBEsol": {"a_A": 3.292, "c_A": 4.881}, "LDA": {"a_A": 3.267, "c_A": 4.83}, "gap_eV": {"r²SCAN+rVV10": 3.57, "r²SCAN": 3.6, "PBEsol": 3.08, "LDA": 3.05, "HSE06": 4.47}, "lowest_sites_found": [{"what": "cation vacancy", "bonded_sites": ["N", "O", "O", "O"]}, {"what": "O", "bonded_sites": ["Al", "Al", "Al", "vacancy"], "nearest_vacancy_A": 2.0}, {"what": "O", "bonded_sites": ["Al", "Sc", "Sc", "vacancy"], "nearest_vacancy_A": 2.0}, {"what": "O", "bonded_sites": ["Al", "Sc", "Sc", "vacancy"], "nearest_vacancy_A": 2.0}]}, "layered hexagonal (held flat)": {"r²SCAN+rVV10": {"a_A": 3.286, "c_A": 4.37, "c_over_a": 1.33, "mean_u": 0.5, "least_and_most_buckling_of_a_column_A": [0.0, 0.0], "volume_per_cation_site_A3": 20.43, "by_element": {"Al": {"coordination": 4.0, "bond_A": 1.896, "bader_charge_e": 2.52}, "Sc": {"coordination": 4.6, "bond_A": 2.062, "bader_charge_e": 1.88}, "N": {"coordination": 4.0, "bond_A": 1.932, "bader_charge_e": -2.35}, "O": {"coordination": 2.8, "bond_A": 1.893, "bader_charge_e": -1.62}}, "mean_stress_in_the_plane_GPa": -15.1}, "r²SCAN": {"a_A": 3.289, "c_A": 4.383}, "PBEsol": {"a_A": 3.292, "c_A": 4.359}, "LDA": {"a_A": 3.267, "c_A": 4.311}, "gap_eV": {"r²SCAN+rVV10": 2.29, "r²SCAN": 2.32, "PBEsol": 1.88, "LDA": 1.83, "HSE06": 3.14}, "last_filled_and_first_empty_levels'_shifts_from_the_wurtzite_phase_eV": {"HSE06": [1.04, -0.29]}}}, "r²SCAN+rVV10_structure_of_the_wurtzite_phase": {"cell_A": [[9.857, 0.0, 0.0], [0.0, 11.382, 0.0], [0.0, 0.0, 9.795]], "fractional_positions": {"Al": "0.9978 0.0020 0.0028; 0.1541 0.2487 0.0020; 0.9978 0.1627 0.2527; 0.1639 0.4138 0.2556; 0.9933 0.0004 0.5028; 0.1496 0.2518 0.5036; 0.9919 0.1673 0.7534; 0.1530 0.4139 0.7507; 0.9961 0.4983 0.9999; 0.0046 0.6690 0.2532; 0.1569 0.9170 0.2556; 0.9925 0.4979 0.5057; 0.1552 0.7529 0.5085; 0.9902 0.6635 0.7492; 0.1580 0.9200 0.7492; 0.3291 0.1749 0.2621; 0.5031 0.4106 0.2688; 0.5103 0.2461 0.5035; 0.5068 0.7551 0.9968; 0.5076 0.9201 0.2566; 0.5128 0.7520 0.5068; 0.5060 0.9142 0.7477; 0.8344 0.2475 0.0025; 0.6688 0.1609 0.2575; 0.6752 0.9975 0.5058; 0.8333 0.2498 0.5041; 0.6750 0.1656 0.7504; 0.8366 0.4168 0.7564; 0.6708 0.5025 0.9992; 0.8410 0.7487 0.0023; 0.8381 0.9178 0.2547; 0.6795 0.5027 0.5074; 0.8348 0.7499 0.5017; 0.6789 0.6713 0.7553; 0.8409 0.9141 0.7499", "Sc": "0.1614 0.7507 0.9854; 0.3312 0.0039 0.0009; 0.5001 0.2606 0.9983; 0.3323 0.9939 0.4833; 0.3255 0.1669 0.7325; 0.5056 0.4195 0.7306; 0.3327 0.6673 0.2494; 0.3245 0.4920 0.4818; 0.3344 0.6680 0.7325; 0.6760 0.9981 0.9912; 0.8363 0.4127 0.2408; 0.6687 0.6689 0.2388", "N": "0.9995 0.0018 0.1976; 0.1609 0.2500 0.1974; 0.9941 0.1627 0.4466; 0.1383 0.4075 0.4464; 0.9970 0.0047 0.6959; 0.1425 0.2550 0.6952; 0.9939 0.1648 0.9483; 0.0165 0.5081 0.1902; 0.1576 0.7580 0.1984; 0.9982 0.6630 0.4497; 0.1457 0.9108 0.4485; 0.9955 0.5006 0.7000; 0.1467 0.7557 0.7066; 0.9863 0.6543 0.9408; 0.1546 0.9271 0.9423; 0.3316 0.0042 0.2270; 0.5010 0.2466 0.2152; 0.3284 0.1833 0.4613; 0.5226 0.4103 0.4684; 0.3326 0.9835 0.7008; 0.5143 0.2398 0.6981; 0.3183 0.1801 0.9468; 0.3353 0.4853 0.2543; 0.4991 0.7659 0.1890; 0.3330 0.6844 0.4728; 0.5202 0.9112 0.4497; 0.3137 0.4896 0.6995; 0.5223 0.7532 0.6988; 0.5022 0.9111 0.9397; 0.6707 0.9990 0.2055; 0.8326 0.2343 0.1962; 0.6718 0.1615 0.4524; 0.8331 0.4146 0.4533; 0.6745 0.9991 0.7042; 0.8329 0.2524 0.6988; 0.6763 0.1739 0.9426; 0.8334 0.4146 0.9570; 0.6521 0.4907 0.1907; 0.8497 0.7570 0.1958; 0.6715 0.6649 0.4515; 0.8349 0.9146 0.4497; 0.6880 0.5118 0.7009; 0.8362 0.7527 0.6956; 0.6718 0.6687 0.9559; 0.8515 0.9066 0.9428", "O": "0.1289 0.3996 0.9374; 0.5294 0.4242 0.9346; 0.3493 0.6887 0.9437"}}, "run_times": ["one phase's search with PET-MAD, and its r²SCAN+rVV10 relaxations in our DFT code, 2 runs (95 atoms): 926 to 4,198 s each on 4 vCPUs (AMD EPYC).", "one phase's r²SCAN+rVV10 relaxations in our DFT code as a clamped film, with starts and steps from PET-MAD (95 atoms): 185 s on 4 vCPUs (AMD EPYC).", "one route's r²SCAN+rVV10 relaxations and elastic bands in our DFT code, with starts and steps from PET-MAD (95 atoms): 654 s on 4 vCPUs (AMD EPYC).", "r²SCAN+rVV10 single points in our DFT code, with a search for lower electronic states and Bader charges (95 atoms): 264 s on 8 vCPUs (AMD EPYC).", "the phases, bands and saddle relaxed again in r²SCAN, in our DFT code, with steps from PET-MAD (95 atoms): 578 s on 8 vCPUs (AMD EPYC 9755).", "r²SCAN single points in our DFT code, with a search for lower electronic states (95 atoms): 247 s on 8 vCPUs (AMD EPYC 9755).", "the phases, bands and saddle relaxed again in PBEsol, in our DFT code, with steps from PET-MAD (95 atoms): 306 s on 8 vCPUs (AMD EPYC 9755).", "PBEsol single points in our DFT code, with a search for lower electronic states (95 atoms): 69 s on 8 vCPUs (AMD EPYC 9755).", "the phases, bands and saddle relaxed again in LDA, in our DFT code, with steps from PET-MAD (95 atoms): 306 s on 8 vCPUs (AMD EPYC 9755).", "LDA single points in our DFT code, with a search for lower electronic states (95 atoms): 49 s on 8 vCPUs (AMD EPYC 9755).", "HSE06 single points in our DFT code, with a search for lower electronic states (95 atoms): 25 s on one H100."]}